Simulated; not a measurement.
{"formula": "MgMn4Pd5", "space_group": "Pmmm", "property": "electric field gradients and quadrupole couplings", "method": {"name": "r²SCAN", "program": "our DFT code", "known_error": "In our tests on 74 crystals, none a known magnet or with a U, 83 quadrupole couplings lay typically 10% from the measured ones, but small ones can be far off, and in four salts with nearly degenerate d orbitals Fe's Mössbauer splittings were mostly 1.6 to 3 times too large."}, "notes": ["The gradients are for atoms at rest. Vzz is the tensor's principal value of largest size. A coupling is the size of eQVzz/h, for the isotope's tabulated quadrupole moment Q (Stone, IAEA, INDC(NDS)-0833, 2021). A site's number counts its element's sites in the structure's order.", "The gradients are those of the magnetic state, whose order, uneven filling of the orbitals or slight distortion can give a site a gradient or an asymmetry that the structure's symmetry forbids. Where it makes a site's atoms differ, the largest is given. An NQR line leaves out the hyperfine field of that order, which would split it.", "The remaining notes are on the crystal's structure and ground state.", "r²SCAN can give a metal moments that are too large, or that the real one lacks, and can choose the wrong order.", "r²SCAN's large moments on Mn made several metals' volumes over 5% too large in our tests."], "caution": "Some of these results are doubtful; see the notes after them.", "structure": {"cell": {"a": 2.888, "b": 3.572, "c": 14.473}, "sites": [["Mg", "1a", 0, 0, 0], ["Mn", "2q", 0, 0, 0.2038], ["Mn", "2q", 0, 0, 0.4011], ["Pd", "1h", 0.5, 0.5, 0.5], ["Pd", "2t", 0.5, 0.5, 0.1047], ["Pd", "2t", 0.5, 0.5, 0.3026]], "relaxed_in": "r²SCAN", "starting_structure": "a calculated one from the Alexandria database"}, "values": {"sites": {"Mg": {"Vzz_1e21_V_per_m2": 0.48, "asymmetry": 0.75, "isotope": "25Mg", "quadrupole_coupling_size_MHz": 2.29, "highest_NQR_line_MHz": 0.63}, "Mn1": {"Vzz_1e21_V_per_m2": -1.44, "asymmetry": 0.17, "Vzz_axis": "along b", "isotope": "55Mn", "quadrupole_coupling_size_MHz": 11.5, "highest_NQR_line_MHz": 3.44}, "Mn2": {"Vzz_1e21_V_per_m2": -1.38, "asymmetry": 0.1, "Vzz_axis": "along b", "isotope": "55Mn", "quadrupole_coupling_size_MHz": 11.0, "highest_NQR_line_MHz": 3.29}, "Pd1": {"Vzz_1e21_V_per_m2": 4.1, "asymmetry": 0.26, "isotope": "105Pd", "quadrupole_coupling_size_MHz": 65.5, "highest_NQR_line_MHz": 19.4}, "Pd2": {"Vzz_1e21_V_per_m2": 4.38, "asymmetry": 0.43, "isotope": "105Pd", "quadrupole_coupling_size_MHz": 69.9, "highest_NQR_line_MHz": 20.3}, "Pd3": {"Vzz_1e21_V_per_m2": 3.93, "asymmetry": 0.15, "isotope": "105Pd", "quadrupole_coupling_size_MHz": 62.7, "highest_NQR_line_MHz": 18.7}}}, "ground_state": {"method": "r²SCAN", "program": "our DFT code", "energy_above_hull_meV_per_atom": 11, "magnetic_order": "antiferromagnetic"}, "notes_on_the_results": {"notes": ["At Mn1, a coarser mesh of k-points changes the gradient by 6%.", "By Löwdin's projections, Mn1's d orbitals hold 5.44 electrons, and dxy + dx²−y² − (dxz + dyz)/2 − dz² is −0.01, with z along the axis of Vzz; Mn2's d orbitals hold 5.44 electrons, and dxy + dx²−y² − (dxz + dyz)/2 − dz² is −0.02, with z along the axis of Vzz. These counts move charge from anions to cations, so they compare only between sites with like neighbours, and to about 0.03 electron. A positive imbalance makes Vzz more positive, but uneven p orbitals, which aren't counted, often outweigh it.", "The gradient at Pd1, Pd2 and Pd3 is what is left of large parts that cancel. In our repeats of gradients over 0.3 × 10²¹ V/m² that passed our other checks, our DFT code's and VASP's sizes differed by over a quarter at 3 of 36 sites of Pd and 12 of 55 of Pt.", "At Mg, Pd1, Pd2 and Pd3, a coarser mesh of k-points may change the gradient by up to a quarter, or by 0.04 × 10²¹ V/m² where it is small.", "The remaining notes are on the crystal's structure and ground state.", "The crystal's relaxation began in space group P4/mmm with 10 atoms in the primitive cell, and didn't keep that symmetry."]}, "run_times": {"this_property": ["Our DFT code, r²SCAN single point with electric field gradients, 2 runs (20 atoms, spin-polarised): 62 s (720 k-points) and 1.9 min (308 k-points) on 16 vCPUs.", "Our DFT code, r²SCAN single point (20 atoms, 308 k-points, spin-polarised): 92 s on 16 vCPUs (Intel Xeon).", "Together these used 71 vCPU-minutes."]}}